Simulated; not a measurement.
{"formula": "Cs4CaCd3Br12", "space_group": "Im-3m", "property": "orbital make-up of the electronic states", "method": {"name": "r²SCAN+rVV10, with Löwdin's projections of the states", "program": "our DFT code", "known_error": "In our tests on 61 crystals, our DFT code and VASP agreed within 0.05 eV on a centre and 1 point on a share nine times in ten, but another choice of orbitals often changes a share by 10 to 60% of itself, and typically moves a centre by 0.1 eV, or by 0.3 for an early metal's d and 0.7 for a metal's p."}, "notes": ["Our DFT code projects the states on free atoms' orbitals, made orthogonal by Löwdin's method, and our own script averages over energy, so counts and shares are approximate.", "A shell's centre is the mean energy of the middle 80% of its filled states, over all its element's atoms, and its marks are the means around their 10% and 90% points. Its count includes its share of the bonds, so a formally empty shell has one too.", "In our tests against measurement (in arXiv:1505.05245 and arXiv:2007.11150), r²SCAN put the d states of Zn and Cd 1.6 to 3.2 eV too high.", "Energies are from the valence-band top, and states are counted down to −17 eV. A shell may have gaps between its marks, so its centre is a mean and needn't be a level. Weight in a distant band can pull a mark far out, and the centre too.", "The shares of the highest filled and the lowest empty state are means over any states that are degenerate with them. Those within 0.3 eV can differ, since a flatter band nearby can outweigh that state.", "The empty d shell of Ca is projected on for the shares, and not for the counts.", "The empty d shell of Cs isn't projected on, so the other atoms' shares take in part of that weight.", "The d shell of Ca is wide enough to take in part of the neighbours' states, so its weight in the filled states can be too high.", "These states are calculated without spin–orbit coupling, which would split Br 4p and Cs 5p.", "The remaining notes are on the crystal's structure and ground state.", "The gap of a halide in r²SCAN+rVV10 is typically 25 to 35% too narrow, by our tests."], "caution": "Some of these results are doubtful; see the notes after them.", "values": {"filled_shells": {"Cs 5p": {"electrons_per_atom": 6.0, "centre_eV": -6.55, "lower_mark_eV": -6.6, "upper_mark_eV": -6.5}, "Cd 4d": {"electrons_per_atom": 10.0, "centre_eV": -7.23, "lower_mark_eV": -7.4, "upper_mark_eV": -7.1}, "Br 4p": {"electrons_per_atom": 5.7, "centre_eV": -1.19, "lower_mark_eV": -2.9, "upper_mark_eV": -0.3}}, "shares_within_0.3_eV_of_the_valence_band_top_percent": {"Br 4p": 98, "Cd 4d": 1, "the rest": 1}, "shares_within_0.3_eV_of_the_conduction_band_bottom_percent": {"Br 4p": 13, "the rest": 87}, "shares_of_the_highest_filled_state_percent": {"Br 4p": 92, "Cd 4d": 7}, "shares_of_the_lowest_empty_state_percent": {"Br 4p": 9, "the rest": 91}}, "structure": {"cell": {"a": 11.065}, "sites": [["Cs", "8c", 0.25, 0.25, 0.25], ["Ca", "2a", 0, 0, 0], ["Cd", "6b", 0, 0.5, 0.5], ["Br", "12d", 0.25, 0, 0.5], ["Br", "12e", 0.2545, 0, 0]], "relaxed_in": "r²SCAN+rVV10", "starting_structure": "a calculated one from the Alexandria database"}, "ground_state": {"method": "r²SCAN+rVV10", "program": "our DFT code", "energy_above_hull_meV_per_atom": 15, "magnetic_order": "none"}, "notes_on_the_results": {"notes": ["The highest energy at which Cs 5p holds most of the states is −6.47 eV, and the next band begins 1.85 eV above that.", "The rest of the states lies in shells that aren't named, such as most elements' outer s, or in no orbital, as between the atoms. At the conduction-band bottom it is so large that the named shells are a poor description. Most metals' empty p shells aren't projected on, so their neighbours' counts and shares take in part of that weight."]}, "run_times": {"this_property": ["Our DFT code, r²SCAN+rVV10 single point with density of states, 2 runs (20 atoms, 4×4×4 k-mesh, 7×7×7 k-mesh for the density of states): 31 to 41 s each on 16 vCPUs (Intel Xeon).", "Of these, the runs added for the analysis of the shells (methods run: r²SCAN+rVV10) used 8.3 vCPU-minutes.", "Of these, the runs added for the analysis of the band edges (methods run: r²SCAN+rVV10) used 11 vCPU-minutes.", "A calculation may also rest on runs that weren't added for it."]}}